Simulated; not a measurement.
{"formula": "W2FeB2", "space_group": "Immm", "property": "altermagnetism and spin splitting", "method": {"name": "r²SCAN", "program": "dft", "known_error": "Its classing of a given order agreed with a second analysis for all 137 antiferromagnets in our tests, so it is as sure as the calculated order and structure."}, "notes": ["The values leave out spin–orbit coupling.", "The remaining notes are on the crystal's structure and ground state.", "A real form can lie above another if it is made at high pressure or temperature. DFT can also misrank two forms, as r²SCAN puts rutile above anatase, and hcp Co above bcc.", "r²SCAN puts the magnetic metals Cr, Fe and Co too low in energy beside many of their compounds, so one that has been made can seem unstable, most of all where that element is among its competing phases.", "r²SCAN can give a metal moments that are too large, or that the real one lacks, and can choose the wrong order."], "caution": "The crystal's structure or ground state is in some doubt; see the notes after the results.", "structure": {"cell": {"a": 3.12, "b": 4.64, "c": 7.143}, "sites": [["W", "4i", 0, 0, 0.2967], ["Fe", "2b", 0, 0.5, 0.5], ["B", "4g", 0, 0.3027, 0]], "relaxed_in": "r²SCAN", "starting_structure": "a calculated one from the Materials Project"}, "values": {"is_altermagnet": false, "largest_spin_moment_within_a_sphere_μB": 1.61}, "ground_state": {"method": "r²SCAN", "program": "dft", "energy_above_hull_meV_per_atom": 16, "magnetic_order": "antiferromagnetic", "kind_of_order_is_decided_in_this_method": false}, "notes_on_the_results": {"notes": ["In the calculated order, spins are parallel out to 3.12 Å, and opposed in half of the Fe–Fe pairs at 4.54 Å and in all at 4.64 Å. The real crystal's pattern can be another.", "It isn't an altermagnet, since a translation takes one spin's atoms to the other's, which makes the two spins' bands the same at every k-point. None of the orders that were searched is one.", "The remaining notes are on the crystal's structure and ground state.", "The crystal lies 16 meV per atom above another structure of this formula, one from the Materials Project in space group P4/mbm.", "The magnetic order is undecided, since the lowest states are too close to rank with confidence.", "In its magnetic order, a distortion strains the crystal by up to 0.3%, which is averaged out in the structure that is given."]}}